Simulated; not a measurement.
{"formula": "Sc4Pd2Ag", "space_group": "R-3m", "property": "electric field gradients and quadrupole couplings", "method": {"name": "r²SCAN", "program": "our DFT code", "known_error": "In our tests on 74 crystals, 83 quadrupole couplings of various elements lay typically 10% from the measured ones, and within 25% four times in five, though small ones can be far off."}, "notes": ["The gradients are for atoms at rest. Vzz is the tensor's principal value of largest size. A coupling is the size of eQVzz/h, for the isotope's tabulated quadrupole moment Q (Stone, IAEA, INDC(NDS)-0833, 2021). A site's number counts its element's sites in the structure's order.", "The gradient at Pd is what is left of large parts that cancel. In our repeats of gradients over 0.3 × 10²¹ V/m² that passed our other checks, our DFT code's and VASP's sizes differed by over a quarter at 3 of 36 sites of Pd and 12 of 55 of Pt."], "caution": "Some of these results are doubtful; see the notes after them.", "values": {"sites": {"Sc1": {"Vzz_1e21_V_per_m2": -3.21, "asymmetry": 0.0, "Vzz_axis": "along c (along its bonds to Ag and Pd)", "isotope": "45Sc", "quadrupole_coupling_size_MHz": 17.1, "highest_NQR_line_MHz": 3.66}, "Sc2": {"Vzz_1e21_V_per_m2": 2.89, "asymmetry": 0.0, "Vzz_axis": "along c (towards a neighbouring Pd)", "isotope": "45Sc", "quadrupole_coupling_size_MHz": 15.4, "highest_NQR_line_MHz": 3.29}, "Pd": {"Vzz_1e21_V_per_m2": 1.69, "asymmetry": 0.0, "isotope": "105Pd", "quadrupole_coupling_size_MHz": 26.9, "highest_NQR_line_MHz": 8.08}, "Ag": {"Vzz_1e21_V_per_m2": -0.34, "asymmetry": 0.0}}}, "structure": {"cell": {"a": 4.68, "c": 22.389}, "sites": [["Sc", "6c", 0, 0, 0.1298], ["Sc", "6c", 0, 0, 0.3816], ["Pd", "6c", 0, 0, 0.2532], ["Ag", "3a", 0, 0, 0]], "relaxed_in": "r²SCAN", "starting_structure": "a calculated one from the Alexandria database"}, "ground_state": {"method": "r²SCAN", "program": "our DFT code", "energy_above_hull_meV_per_atom": 84, "magnetic_order": "none"}, "notes_on_the_results": {"notes": ["At Pd and Ag, a coarser mesh of k-points may change the gradient by up to a quarter, or by 0.04 × 10²¹ V/m² where it is small."]}, "run_times": {"this_property": ["Our DFT code, r²SCAN single point with electric field gradients (7 atoms, 2,916 k-points): 14 s on 16 vCPUs (Intel Xeon).", "Our DFT code, r²SCAN single point with electric field gradients (7 atoms, 1,372 k-points): 38 s on 4 vCPUs (Intel Xeon).", "Together these used 6.3 vCPU-minutes."]}}